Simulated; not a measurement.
{"title": "Ge (second layer) + Si (top layer) → Ge (top layer) + Si (second layer), on Si(001)-2×1, strained by +3.0% in its plane", "sort": "direct exchange between the top two layers", "process": "epitaxy on Si from the vapour, or its doping, pretreatment or contamination", "equation": "Ge (second layer) + Si (top layer) → Ge (top layer) + Si (second layer)", "surface": "Si(001)-2×1, strained by +3.0% in its plane: rows of dimers, eight to a cell. It is clean.", "series": [{"series": "direct exchange between the top two layers, as the strain changes (dopant: Ge; crystal: Si; face: (001)-2×1; cover: none)", "what_changes": "the strain", "here": "strained by +3.0% in its plane"}, {"series": "direct exchange between the top two layers, as the dopant changes (crystal: Si; face: (001)-2×1; cover: none; strain: strained by +3.0% in its plane)", "what_changes": "the dopant", "here": "Ge"}, {"series": "direct exchange between the top two layers, as the cover changes (dopant: Ge; crystal: Si; face: (001)-2×1; strain: strained by +3.0% in its plane)", "what_changes": "the cover", "here": "none"}], "method": {"slab": "The slab has 7 atomic layers, and was built, before its strain, at the bulk's r²SCAN+rVV10 lattice constants. Its lowest two layers are held, as is the underside's ending of H. The top's reconstruction and cover were chosen, and weren't tested against others. For this record DFT relaxed all but the 64 held atoms of the slab's 144 (GeSi₁₁₁H₃₂), in a periodic cell of 15.84 by 15.84 Å at 90° (2.51 nm²) that is 22.5 Å high.", "dft": "Plane-wave PAW DFT in our DFT code, with a cutoff of 510 eV (around which the plane waves fade out), the single k-point (0.25, 0.25), Gaussian smearing of 0.02 eV and a dipole correction. Structures were converged on r²SCAN+rVV10's own forces, to 0.03 eV/Å unless a doubt says otherwise, by our optimiser, in which a learned potential only chooses the next point. Each energy is then a single point with a search for lower electronic states, magnetic ones included. The values in HSE06-D3(BJ), rev-vdW-DF2 and RPBE are such single points on r²SCAN+rVV10's structures, and not those methods' own minima or saddles. RPBE has no dispersion term, so can put a state that dispersion binds, as it does a large adsorbed molecule, far too high.", "search": "Paths were searched with the potential PET-MAD (PET-MAD-S 1.6, learned from r²SCAN without spin), with D3(BJ) added. It relaxed 32 chains of images to 2 given ends, and found 32 paths, repeats included. 7 of the lowest paths were then tried in DFT. The record gives one that runs downhill from the gas if there is one, and otherwise the lowest, preferring those without side reactions. Each saddle has a negative curvature in DFT, and was followed down on both sides. A lower path, or another reaction altogether, may exist.", "zero_point_terms": "They are harmonic, from the vibrations of 7 atoms at and around the reacting bonds, with all the others held. Each is for r²SCAN+rVV10's own states, and needn't suit a method whose value is between others.", "warnings": "The optimiser's points go through the program's interface for dynamics, which can warn of a trajectory's energy whenever the search jumps to an unrelated structure. A real change of electronic state at a given structure shows against its single point, and is then listed as a doubt."}, "known_errors": ["This sort of step hasn't been checked against measurements. Where 17 of our saddles' energies from the gas were set against experiments, mostly for small molecules on silicon and metals, r²SCAN+rVV10 was off by 0.38 eV on average (70% of their mean size), and too low in 16. On the same structures the error was 0.30 eV (55%) in rev-vdW-DF2, 0.28 eV (51%) in RPBE.", "In 94 random steps of this kind, a second search with two to four times the tries found a path more than 0.1 eV lower, or one with no barrier, in 6, where barriers averaged 1.0 eV. Six slower ones hadn't ended, and neither search can find a mechanism that wasn't among its routes.", "On our structures, mostly of non-metals, VASP's single points repeated 133 of r²SCAN+rVV10's barriers to 0.008 eV on average (1% of their mean size), and 159 reaction energies to 0.012 eV (1%). A finer k-mesh moved such values by under 0.01 eV on average (under 1%), and by 0.17 eV at most.", "Energies are electronic ones, extrapolated to no smearing, with no zero-point, thermal or entropy terms and no spin–orbit coupling. They hold for this slab and coverage, and the slab's size wasn't varied for this case."], "doubts": ["Some of these results are doubtful; see the notes after them."], "reacting_bonds": {"site_and_mechanism": "the two bonded atoms swap places directly, with no adatom or vacancy to help"}, "outcome": "5 saddles were found on the path.", "values": [{"quantity": "barrier", "definition": "The energy of saddle 2 less that of the surface before the step. It's the path's largest rise from a minimum to a later saddle.", "eV": {"r²SCAN+rVV10": 1.74, "HSE06-D3(BJ)": 1.84, "rev-vdW-DF2": 1.44, "RPBE": 1.51}, "agreement": "The slab's 3 methods with dispersion span 0.40 eV, or 23% of r²SCAN+rVV10's value.", "zero_point_term_to_add_eV": {"r²SCAN+rVV10": -0.04}}, {"quantity": "reverse barrier", "definition": "The energy of saddle 2 less that of intermediate 5. It's the largest such rise on the way back from the path's end. In HSE06-D3(BJ) and RPBE, another of the path's saddles or minima gives a larger value, which is the one given.", "eV": {"r²SCAN+rVV10": 2.08, "HSE06-D3(BJ)": 2.1, "rev-vdW-DF2": 1.79, "RPBE": 1.84}, "agreement": "The slab's 3 methods with dispersion span 0.31 eV, or 15% of r²SCAN+rVV10's value.", "zero_point_term_to_add_eV": {"r²SCAN+rVV10": -0.04}}, {"quantity": "reaction energy", "definition": "The energy of the path's end less that of the surface before the step. It's negative where the step releases energy. The product is the minimum in which this path ends, and may not be the lowest.", "eV": {"r²SCAN+rVV10": -0.29, "HSE06-D3(BJ)": -0.27, "rev-vdW-DF2": -0.32, "RPBE": -0.33}, "agreement": "The slab's 3 methods with dispersion agree on the sign, and span 0.05 eV, or 17% of r²SCAN+rVV10's value. RPBE, without dispersion, has the same sign as r²SCAN+rVV10.", "zero_point_term_to_add_eV": {"r²SCAN+rVV10": 0.0}}], "rate_constants": {"about": "log₁₀ of rates in s⁻¹ over one saddle at one site, by harmonic transition-state theory. Each takes its method's energies, and r²SCAN+rVV10's quantum vibrations of the atoms that the zero-point terms cover, with those under 50 cm⁻¹ raised to that. The spread is that of the methods with dispersion. It isn't the whole error, since tunnelling, other paths, anharmonic motion and the other atoms' entropy are left out. None is given where a barrier is too low for the theory, or from a molecule that the method binds by under 3kT. They haven't been checked against measurements, and aren't rates of growth or etching.", "tables": [{"of": "From the surface before the step over saddle 2.", "rates": [{"celsius": 400, "log10_per_second": {"r²SCAN+rVV10": 0.4, "HSE06-D3(BJ)": -0.2, "rev-vdW-DF2": 2.7, "RPBE": 2.2}, "spread_in_decades": 2.9}, {"celsius": 600, "log10_per_second": {"r²SCAN+rVV10": 3.4, "HSE06-D3(BJ)": 2.9, "rev-vdW-DF2": 5.2, "RPBE": 4.8}, "spread_in_decades": 2.3}, {"celsius": 800, "log10_per_second": {"r²SCAN+rVV10": 5.3, "HSE06-D3(BJ)": 4.9, "rev-vdW-DF2": 6.7, "RPBE": 6.4}, "spread_in_decades": 1.8}, {"celsius": 1000, "log10_per_second": {"r²SCAN+rVV10": 6.6, "HSE06-D3(BJ)": 6.2, "rev-vdW-DF2": 7.8, "RPBE": 7.5}, "spread_in_decades": 1.6}]}, {"of": "Backwards from intermediate 5 over saddle 2.", "rates": [{"celsius": 400, "log10_per_second": {"r²SCAN+rVV10": -2.0, "HSE06-D3(BJ)": -2.1, "rev-vdW-DF2": 0.1, "RPBE": -0.1}, "spread_in_decades": 2.2}, {"celsius": 600, "log10_per_second": {"r²SCAN+rVV10": 1.5, "HSE06-D3(BJ)": 1.4, "rev-vdW-DF2": 3.2, "RPBE": 3.0}, "spread_in_decades": 1.8}, {"celsius": 800, "log10_per_second": {"r²SCAN+rVV10": 3.8, "HSE06-D3(BJ)": 3.7, "rev-vdW-DF2": 5.1, "RPBE": 5.0}, "spread_in_decades": 1.4}, {"celsius": 1000, "log10_per_second": {"r²SCAN+rVV10": 5.3, "HSE06-D3(BJ)": 5.2, "rev-vdW-DF2": 6.4, "RPBE": 6.3}, "spread_in_decades": 1.2}]}]}, "notes": ["Where two minima follow each other on the path, the saddle between them wasn't located. They can differ in conformation or in bonding.", "HSE06-D3(BJ)'s values are less sure, since the program warned of saddle 1, saddle 2, saddle 3, intermediate 4, saddle 4, intermediate 5 and saddle 5 (dispersion reference change, gap may close)."], "states": {"about": "All of these are r²SCAN+rVV10's, unless a key names another method. An atom's number is its place in the cell, and a bonded neighbour is any atom within about 1.3 times the sum of the covalent radii, which at a saddle can be a mere contact. Energies count from the surface before the step, with any arriving gas far away. An imaginary wavenumber is from DFT's curvature along a direction that the optimiser's model gave, so its size is a lower limit. Bader's charges are left out where their basins were doubtful, and on a slab with covalent bonds between like atoms, where their signs can mislead. Löwdin's are on another scale, and are too positive by the electrons that their orbitals miss, as their mean shows. Atoms' moments are Hirshfeld's. A slab's gap and edges are those of the whole thin slab at its k-points, surface states and underside included, so they aren't the material's own. Those points omit Γ, so they can overstate even the slab's gap, and serve only to compare states. The dipole is the whole cell's, and is positive where its positive end is on top.", "in_order": [{"state": "the surface before the step", "is": "a minimum", "energy_eV": 0.0, "bonded_neighbours_Å": {"Ge23": "Si11 2.40, Si7 2.45, Si39 2.45, Si38 2.46", "Si7": "Si8 2.33, Si19 2.40, Ge23 2.45"}, "loewdin_charges_e": {"Ge23": -0.06, "Si7": -0.09, "mean of all atoms": 0.04}, "gap_eV": {"r²SCAN+rVV10": 0.29, "HSE06-D3(BJ)": 0.65}, "band_edges_from_the_vacuum_eV": {"r²SCAN+rVV10": {"highest_filled": -5.2, "lowest_empty": -4.91}, "HSE06-D3(BJ)": {"highest_filled": -5.36, "lowest_empty": -4.71}}, "dipole_e_Å": -0.34}, {"state": "the path's start", "is": "a minimum", "energy_eV": 0.0}, {"state": "intermediate 1", "is": "a minimum", "energy_eV": 0.63, "other_bonds_since_the_reactants": "Si7–Si39, Si11–Si59, Si15–Si43 and Si16–Si43 formed, and Ge23–Si39 and Si43–Si59 parted"}, {"state": "saddle 1", "is": "a saddle", "energy_eV": 0.76, "imaginary_wavenumber_per_cm": 63, "bonded_neighbours_Å": {"Ge23": "Si7 2.43, Si11 2.44, Si38 2.52", "Si7": "Si8 2.33, Si19 2.42, Si39 2.48, Ge23 2.43"}, "loewdin_charges_e": {"Ge23": -0.15, "Si7": 0.1, "mean of all atoms": 0.04}, "gap_eV": {"r²SCAN+rVV10": 0.35, "HSE06-D3(BJ)": 0.65}, "dipole_e_Å": -0.23, "other_bonds_since_the_reactants": "Si7–Si39 formed, and Ge23–Si39 parted"}, {"state": "intermediate 2", "is": "a minimum", "energy_eV": 0.74, "other_bonds_since_the_reactants": "Si7–Si39 formed, and Ge23–Si39 parted"}, {"state": "saddle 2", "is": "a saddle", "energy_eV": 1.74, "imaginary_wavenumber_per_cm": 35, "bonded_neighbours_Å": {"Ge23": "Si11 2.38, Si7 2.42", "Si7": "Ge23 2.42, Si39 2.44, Si38 2.49, Si19 2.61"}, "loewdin_charges_e": {"Ge23": 0.09, "Si7": 0.06, "mean of all atoms": 0.04}, "gap_eV": {"r²SCAN+rVV10": 0.23, "HSE06-D3(BJ)": 0.52}, "dipole_e_Å": -0.15, "other_bonds_since_the_reactants": "Si7–Si38 and Si7–Si39 formed, and Si7–Si8, Ge23–Si38 and Ge23–Si39 parted"}, {"state": "intermediate 3", "is": "a minimum", "energy_eV": 1.25, "other_bonds_since_the_reactants": "Si7–Si38, Si7–Si39 and Si8–Ge23 formed, and Si7–Si8, Ge23–Si38 and Ge23–Si39 parted"}, {"state": "saddle 3", "is": "a saddle", "energy_eV": 1.37, "imaginary_wavenumber_per_cm": 107, "bonded_neighbours_Å": {"Ge23": "Si7 2.42, Si11 2.57, Si8 2.63", "Si7": "Si39 2.38, Si38 2.46, Si11 2.65, Ge23 2.42"}, "loewdin_charges_e": {"Ge23": 0.01, "Si7": 0.08, "mean of all atoms": 0.04}, "gap_eV": {"r²SCAN+rVV10": 0.26, "HSE06-D3(BJ)": 0.52}, "dipole_e_Å": -0.15, "other_bonds_since_the_reactants": "Si7–Si11, Si7–Si38, Si7–Si39 and Si8–Ge23 formed, and Si7–Si8, Si7–Si19, Ge23–Si38 and Ge23–Si39 parted"}, {"state": "intermediate 4", "is": "a minimum", "energy_eV": -0.28, "bonded_neighbours_Å": {"Ge23": "Si8 2.42, Si19 2.47, Si7 2.48", "Si7": "Si39 2.36, Si11 2.39, Si38 2.43, Ge23 2.48"}, "loewdin_charges_e": {"Ge23": -0.16, "Si7": 0.09, "mean of all atoms": 0.04}, "gap_eV": {"r²SCAN+rVV10": 0.32, "HSE06-D3(BJ)": 0.63}, "dipole_e_Å": -0.29, "other_bonds_since_the_reactants": "Si7–Si11, Si7–Si38, Si7–Si39, Si8–Ge23 and Si19–Ge23 formed, and Si7–Si8, Si7–Si19, Si11–Ge23, Ge23–Si38 and Ge23–Si39 parted"}, {"state": "saddle 4", "is": "a saddle", "energy_eV": -0.26, "imaginary_wavenumber_per_cm": 70, "bonded_neighbours_Å": {"Ge23": "Si8 2.44, Si19 2.47, Si7 2.48", "Si7": "Si11 2.34, Si39 2.38, Si38 2.42, Ge23 2.48"}, "loewdin_charges_e": {"Ge23": -0.16, "Si7": 0.07, "mean of all atoms": 0.04}, "moments_muB": {"cell": 0.0, "Si12": 0.27, "Si11": -0.26}, "gap_eV": {"r²SCAN+rVV10": 0.23, "HSE06-D3(BJ)": 0.51}, "dipole_e_Å": -0.25, "other_bonds_since_the_reactants": "Si7–Si11, Si7–Si38, Si7–Si39, Si8–Ge23 and Si19–Ge23 formed, and Si7–Si8, Si7–Si19, Si11–Ge23, Ge23–Si38 and Ge23–Si39 parted"}, {"state": "intermediate 5", "is": "a minimum", "energy_eV": -0.33, "bonded_neighbours_Å": {"Ge23": "Si8 2.46, Si7 2.48, Si19 2.48", "Si7": "Si11 2.32, Si39 2.41, Si38 2.43, Ge23 2.48"}, "loewdin_charges_e": {"Ge23": -0.15, "Si7": 0.04, "mean of all atoms": 0.04}, "gap_eV": {"r²SCAN+rVV10": 0.29, "HSE06-D3(BJ)": 0.57}, "dipole_e_Å": -0.27, "other_bonds_since_the_reactants": "Si7–Si11, Si7–Si38, Si7–Si39, Si8–Ge23 and Si19–Ge23 formed, and Si7–Si8, Si7–Si19, Si11–Ge23, Ge23–Si38 and Ge23–Si39 parted"}, {"state": "saddle 5", "is": "a saddle", "energy_eV": -0.32, "imaginary_wavenumber_per_cm": 61, "bonded_neighbours_Å": {"Ge23": "Si8 2.46, Si19 2.48, Si7 2.49", "Si7": "Si11 2.33, Si39 2.41, Si38 2.43, Ge23 2.49"}, "loewdin_charges_e": {"Ge23": -0.15, "Si7": 0.04, "mean of all atoms": 0.04}, "moments_muB": {"cell": 0.0, "Si15": -0.35, "Si16": 0.23}, "gap_eV": {"r²SCAN+rVV10": 0.3, "HSE06-D3(BJ)": 0.56}, "dipole_e_Å": -0.26, "other_bonds_since_the_reactants": "Si7–Si11, Si7–Si38, Si7–Si39, Si8–Ge23 and Si19–Ge23 formed, and Si7–Si8, Si7–Si19, Si11–Ge23, Ge23–Si38 and Ge23–Si39 parted"}, {"state": "the path's end", "is": "a minimum", "energy_eV": -0.29, "bonded_neighbours_Å": {"Ge23": "Si8 2.46, Si19 2.49, Si7 2.49", "Si7": "Si11 2.35, Si39 2.40, Si38 2.43, Ge23 2.49"}, "loewdin_charges_e": {"Ge23": -0.15, "Si7": 0.04, "mean of all atoms": 0.04}, "moments_muB": {"cell": 0.0, "Si15": -0.13}, "gap_eV": {"r²SCAN+rVV10": 0.28, "HSE06-D3(BJ)": 0.63}, "dipole_e_Å": -0.3, "other_bonds_since_the_reactants": "Si7–Si11, Si7–Si38, Si7–Si39, Si8–Ge23 and Si19–Ge23 formed, and Si7–Si8, Si7–Si19, Si11–Ge23, Ge23–Si38 and Ge23–Si39 parted"}]}, "structures": {"about": "Positions in Å of the reacting groups and the atoms that hold them, with the vacuum along +z. The slab is periodic in its plane, so two bonded atoms may be printed a cell apart. The minima and saddles are r²SCAN+rVV10's.", "the path's start": "Si7 8.66 3.92 15.05; Si8 10.87 3.95 14.34; Si11 8.95 7.95 14.36; Si19 8.05 2.07 13.64; Ge23 8.02 5.84 13.66; Si38 5.90 5.94 12.41; Si39 9.91 5.94 12.11", "saddle 1": "Si7 8.77 4.44 14.05; Si8 11.05 4.08 14.37; Si11 8.94 7.74 13.94; Si19 8.03 2.21 13.49; Ge23 7.19 6.18 14.65; Si38 5.90 5.99 12.50; Si39 10.05 5.58 12.26", "saddle 2": "Si7 8.02 5.07 13.62; Si8 11.00 4.03 14.76; Si11 8.82 7.85 14.58; Si19 7.96 2.47 13.49; Ge23 7.61 6.16 15.75; Si38 5.96 5.83 12.42; Si39 9.89 5.83 12.25", "saddle 3": "Si7 8.09 5.37 13.58; Si8 10.86 4.30 14.62; Si11 8.88 7.62 14.74; Si19 7.91 2.33 13.55; Ge23 8.80 5.33 15.89; Si38 5.97 5.86 12.44; Si39 9.93 5.86 12.16", "saddle 4": "Si7 8.03 5.82 13.64; Si8 10.84 3.88 14.34; Si11 8.76 7.87 14.49; Si19 8.02 2.08 13.65; Ge23 8.55 3.95 15.18; Si38 5.94 5.94 12.42; Si39 9.86 5.91 12.12", "saddle 5": "Si7 8.03 5.82 13.66; Si8 10.89 3.96 14.37; Si11 8.94 7.86 14.30; Si19 8.02 2.10 13.66; Ge23 8.57 3.96 15.21; Si38 5.94 5.94 12.42; Si39 9.89 5.91 12.13", "the path's end": "Si7 8.03 5.83 13.65; Si8 10.88 3.96 14.38; Si11 8.92 7.89 14.31; Si19 8.03 2.09 13.65; Ge23 8.57 3.96 15.21; Si38 5.94 5.94 12.42; Si39 9.88 5.92 12.13"}, "notes_on_the_results": {"doubts": ["In at least one state a bare dimer is flat, with opposed spins, where the clean face's are buckled. ", "Intermediate 1 lies 0.63 eV above the path's start. No path up to it was converged, so a higher saddle may lie there.", "By intermediate 1, Si15–Si43 and Si16–Si43 formed, and Si43–Si59 parted too. The equation doesn't show that, and the energies include it.", "The single point of saddle 4 has a force of 0.26 eV/Å, where the run that made its structure had 0.02. That run had no spin, and the single point has moments.", "The single point of saddle 5 has a force of 0.42 eV/Å, where the run that made its structure had 0.02. That run had no spin, and the single point has moments."]}, "run_times": ["r²SCAN+rVV10 relaxation in our DFT code, with the learned potential PET-MAD choosing the steps, 5 runs (144 atoms): 53 to 94 s each on 16 vCPUs (AMD EPYC).", "r²SCAN+rVV10 single point in our DFT code, with a search for lower electronic states, 26 runs (144 atoms): 150 to 1,225 s each on 16 vCPUs (AMD EPYC, Intel Xeon).", "search for the step's paths with the learned potential PET-MAD and D3(BJ) (144 atoms): 4,296 s on 16 vCPUs (AMD EPYC).", "r²SCAN+rVV10 search for saddles and their ends in our DFT code, with the learned potential PET-MAD choosing the steps, 2 runs (144 atoms): 6,051 to 16,697 s each on 16 vCPUs (AMD EPYC).", "rev-vdW-DF2 single point in our DFT code, with a search for lower electronic states (144 atoms): 84 s on 16 vCPUs (AMD EPYC).", "RPBE single point in our DFT code, with a search for lower electronic states (144 atoms): 132 s on 16 vCPUs (AMD EPYC).", "HSE06-D3(BJ) single point in our DFT code, with a search for lower electronic states (144 atoms): 21 s on one H200.", "rev-vdW-DF2 single points on 8 structures in our DFT code, with a search for lower electronic states (144 atoms): 1,002 s on 16 vCPUs (AMD EPYC).", "RPBE single points on 8 structures in our DFT code, with a search for lower electronic states (144 atoms): 1,102 s on 16 vCPUs (AMD EPYC).", "HSE06-D3(BJ) single points on 8 structures in our DFT code, with a search for lower electronic states (144 atoms): 202 s on one H200.", "r²SCAN+rVV10 force constants by finite differences in our DFT code, 9 runs (144 atoms): 499 to 646 s each on 16 vCPUs (AMD EPYC)."]}